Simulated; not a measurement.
{"formula": "LuPd3", "space_group": "Pm-3m", "property": "relaxed structure and ground state", "method": {"name": "revPBE+D3", "program": "dft", "in_general": "The crystal is relaxed with density functional theory in a plane-wave PAW code, using revPBE+D3, with spin. That is revPBE, a GGA functional, with the D3(BJ) correction for dispersion forces. DFT starts from a learned potential's guess (PET-MAD or PET-OMat) where that lies near the starting structure, and from the starting structure too where the guess goes far. A few collinear magnetic orders are tried wherever a moment survives, and the relaxation keeps the starting symmetry unless such an order lowers it. All this is at 0 K, for perfectly ordered crystals, without zero-point energy, spin–orbit coupling or a Hubbard U."}, "values": {"volume_Å3_per_atom": 16.12, "density_g_per_cm3": 12.73, "formation_energy_eV_per_atom": -0.886, "band_gap_eV": 0.0, "magnetic_order": "none"}, "structure": {"cell": {"a": 4.01}, "sites": [["Lu", "1a", 0, 0, 0], ["Pd", "3c", 0, 0.5, 0.5]], "relaxed_in": "revPBE+D3", "starting_structure": "a measured one from the Crystallography Open Database", "before_relaxation": {"space_group": "Pm-3m", "cell": {"a": 4.029}, "sites": [["Lu", "1a", 0, 0, 0], ["Pd", "3c", 0, 0.5, 0.5]]}}, "measured": ["Measured at an unlisted temperature: a = 4.029 Å (Erdmann and Keller, Journal of Solid State Chemistry 7, 40, 1973; COD 1523562). The relaxed volume is 1.4% smaller."], "notes_on_the_results": {"notes": ["Relaxed LuPd₃: space group Pm-3m, 4 atoms in the primitive cell, 16.12 Å³ per atom, 12.73 g/cm³", "Neighbours: Lu has 12 Pd at 2.84 Å [cuboctahedron]. Pd has 4 Lu at 2.84 Å and 8 Pd at 2.84 Å [cuboctahedron].", "Formation energy: −0.886 eV per atom, from hcp Lu (space group P6_3/mmc) and fcc Pd (space group Fm-3m).", "Magnetism: no moments. No lower state came from starting with parallel spins.", "Band gap (revPBE+D3): none, so it is a metal. The density of states at the Fermi level, averaged over about 0.1 eV, is 0.60 per eV per atom."]}, "run_times": {"this_calculation": ["revPBE+D3 single point, 4 runs (4 atoms): from 3 s (128 k-points, spin-polarised) to 5 s (500 k-points, spin-polarised, light settings) on 4 vCPUs (AMD EPYC), summing to 14 s.", "revPBE+D3 relaxation, 2 runs (4 atoms): 4 s (9×9×9 k-mesh, 5 steps) and 11 s (3,456 k-points, 4 steps) on 4 vCPUs (AMD EPYC).", "revPBE+D3 single point with band energies (4 atoms, 686 k-points, bands at 140 k-points): 4 s on 4 vCPUs (AMD EPYC).", "s-dftd3, D3 dispersion energies at several volumes (4 atoms): 1 s on 4 vCPUs (AMD EPYC).", "Together these used 2.3 vCPU-minutes."]}}